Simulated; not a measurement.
{"formula": "ZnS", "space_group": "R3m", "property": "spin–orbit splittings at the band edges", "method": {"name": "r²SCAN with spin–orbit coupling", "program": "dft", "known_error": "In our tests on 11 semiconductors with no atom heavier than tellurium, r²SCAN's split-off energies were typically 5% under the measured ones (in Carrier and Wei, arXiv:cond-mat/0403409), while its gaps are usually too narrow, and its spin splittings have had only one test against measurement (Sakano et al., arXiv:1205.3005)."}, "notes": ["The bands, and so the gap, were made self-consistent with spin–orbit coupling, with no atom moved.", "The remaining notes are on the crystal's structure and ground state.", "The gap in r²SCAN is typically 20 to 30% too narrow, by our tests."], "values": {"r²SCAN_gap_without_the_coupling_eV": 2.72, "r²SCAN_gap_with_the_coupling_eV": 2.7, "valence_top_at": "Γ", "conduction_bottom_at": "Γ", "valence_spin_splitting_meV": 0, "valence_spin_splitting_coefficient_α_eV_Å": "under 0.05", "conduction_spin_splitting_meV": 0, "conduction_spin_splitting_coefficient_α_eV_Å": "under 0.05"}, "measured": ["Measured on ZnS (sphalerite, F-43m): band gap 3.6 eV (at Γ).", "Measured on ZnS (β, F-43m): band gap 3.6 eV (0 K)."], "structure": {"cell": {"a": 3.81, "c": 168.143}, "sites": [["Zn", "3a", 0, 0, 0], ["Zn", "3a", 0, 0, 0.0371], ["Zn", "3a", 0, 0, 0.0741], ["Zn", "3a", 0, 0, 0.1296], ["Zn", "3a", 0, 0, 0.1667], ["Zn", "3a", 0, 0, 0.2222], ["Zn", "3a", 0, 0, 0.2778], ["Zn", "3a", 0, 0, 0.3148], ["Zn", "3a", 0, 0, 0.3889], ["Zn", "3a", 0, 0, 0.4445], ["Zn", "3a", 0, 0, 0.5186], ["Zn", "3a", 0, 0, 0.5741], ["Zn", "3a", 0, 0, 0.6296], ["Zn", "3a", 0, 0, 0.6852], ["Zn", "3a", 0, 0, 0.7593], ["Zn", "3a", 0, 0, 0.8149], ["Zn", "3a", 0, 0, 0.8704], ["Zn", "3a", 0, 0, 0.9259], ["S", "3a", 0, 0, 0.0232], ["S", "3a", 0, 0, 0.0603], ["S", "3a", 0, 0, 0.1158], ["S", "3a", 0, 0, 0.1528], ["S", "3a", 0, 0, 0.2084], ["S", "3a", 0, 0, 0.2639], ["S", "3a", 0, 0, 0.301], ["S", "3a", 0, 0, 0.375], ["S", "3a", 0, 0, 0.4306], ["S", "3a", 0, 0, 0.5047], ["S", "3a", 0, 0, 0.5602], ["S", "3a", 0, 0, 0.6157], ["S", "3a", 0, 0, 0.6713], ["S", "3a", 0, 0, 0.7454], ["S", "3a", 0, 0, 0.8009], ["S", "3a", 0, 0, 0.8565], ["S", "3a", 0, 0, 0.912], ["S", "3a", 0, 0, 0.9861]], "relaxed_in": "r²SCAN", "starting_structure": "a calculated one from the Materials Project"}, "ground_state": {"method": "r²SCAN", "program": "dft", "energy_above_hull_meV_per_atom": 0, "magnetic_order": "none"}, "notes_on_the_results": {"notes": ["Without the coupling, the conduction edge at Γ has three levels within 234 meV. With it, the second pair of levels there lies 217 meV higher than the first, and the third 234 meV higher. The closest fit to one threefold level has a split-off energy of under 1 meV. That doesn't count as a value, since unrelated levels can fit so small an energy by chance.", "Without the coupling, the valence edge isn't a threefold level that lies clear of the other bands, so it gets no split-off energy.", "Spins at the valence edge: the band's two branches lie within 1 meV of each other. Near Γ they have no splitting that is linear in k, or one with a coefficient under 0.05 eV Å.", "Spins at the conduction edge: the band's two branches lie within 1 meV of each other. Near Γ they have no splitting that is linear in k, or one with a coefficient under 0.05 eV Å."]}, "run_times": {"this_property": ["r²SCAN+SOC single point with band energies (36 atoms, 49 k-points, with a search for the band edges over many further k-points): 3.3 min on 16 vCPUs (Intel Xeon)."]}}